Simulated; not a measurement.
{"formula": "KCuMnSe3", "space_group": "P2_1/m", "property": "Bader charges", "method": {"name": "r²SCAN, with Bader's analysis of the density", "program": "our DFT code", "known_error": "In our tests on over 100 crystals, our DFT code's and VASP's mean charges of an element differed by 0.01 e in the median, and by about 0.3 e at most, in perchlorates, where our DFT code's match a calculation with all the electrons."}, "notes": ["Sites are numbered by element in the order of the structure's list, and are given only where an element's atoms differ by 0.05 e or more.", "A Bader charge is not an oxidation state: in a salt it's usually smaller, and in an alloy it also counts how the atoms share the space.", "Our own script averages the atoms' charges, and gives any maximum of the density on a bond between two like atoms of a non-metal or metalloid to those atoms.", "Electrons between the atoms, as in an electride, count as an atom's unless the density has a maximum there.", "The remaining notes are on the crystal's structure and ground state.", "Without a U, r²SCAN can turn an insulating sulfide or selenide with moments into a metal, as r²SCAN did GaV₄S₈ in our tests, though most such metals had no gap in HSE06 either.", "r²SCAN can give a metal moments that are too large, or that the real one lacks, and can choose the wrong order."], "structure": {"cell": {"a": 8.513, "b": 3.793, "c": 9.29, "beta": 111.2}, "sites": [["K", "2e", 0.222, 0.25, 0.261], ["Cu", "2e", 0.0726, 0.25, 0.5946], ["Mn", "2e", 0.6786, 0.25, 0.1494], ["Se", "2e", 0.1277, 0.25, 0.869], ["Se", "2e", 0.5278, 0.25, 0.8603], ["Se", "2e", 0.7673, 0.25, 0.4412]], "relaxed_in": "r²SCAN", "starting_structure": "a calculated one from the Alexandria database"}, "values": {"mean_charges_e": {"K": 0.82, "Cu": 0.39, "Mn": 1.19, "Se": -0.8}, "charges_of_unlike_sites_e": {"Se1": -0.86, "Se2": -0.76, "Se3": -0.78}, "mean_basin_volumes_Å3": {"K": 21.5, "Cu": 13.1, "Mn": 10.8, "Se": 31.3}}, "ground_state": {"method": "r²SCAN", "program": "our DFT code", "energy_above_hull_meV_per_atom": 17, "magnetic_order": "ferromagnetic"}, "run_times": {"this_property": ["Our DFT code, r²SCAN single point with Bader charges (12 atoms, 432 k-points, spin-polarised): 2.3 min on 16 vCPUs (Intel Xeon)."]}}